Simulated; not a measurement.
{"formula": "Mg4NiAu2", "space_group": "R-3m", "property": "relaxed structure and formation energy", "method": {"name": "r²SCAN", "program": "our DFT code", "known_error": "On alloys and other crystals with few anions or none in our tests, it missed measured formation enthalpies by 0.05 eV per atom and volumes by 1.5% on average. Its competing phases and elements may have used any of our builds. Put on one zero, their energies agreed within 0.13 meV per atom in nine of ten, but about one magnetic run in fifty ended in another state."}, "notes": ["A learned potential took the relaxation's first steps, and DFT finished it. No distortion of lower symmetry was looked for, except any that an order of spins or orbitals brings, so the crystal may be unstable against one.", "The values with spin–orbit coupling rest on a further run, with no atom moved. All the others leave it out. In our tests on six compounds, our DFT code and VASP differed by 0.01 eV per atom on average in the coupling's effect on the formation energy.", "The hull is built from a list of measured and predicted phases of these elements, in the same method. Most of those were relaxed by a learned potential and then loosely by DFT, which in a few left the potential's cell as it was.", "In our tests the cohesive energies of 22 transition metals missed by 0.4 eV per atom on average, and a compound carries its elements' errors in proportion.", "The states at the Fermi level are averaged over about 0.1 eV.", "A label such as Mg1 counts that element's sites, in the structure's order.", "The formation energy is relative to hcp Mg, ferromagnetic fcc Ni and fcc Au.", "Our list of phases has no other structure of this formula, so none was compared."], "values": {"formation_energy_eV_per_atom": -0.424, "energy_above_hull_meV_per_atom": 31, "cohesive_energy_eV_per_atom": 3.04, "band_gap_eV": 0.0, "states_at_fermi_level_per_eV_per_atom": 0.35, "unenhanced_sommerfeld_coefficient_mJ_per_K2_per_mol_of_atoms": 0.82, "density_g_per_cm3": 7.25, "volume_Å3_per_atom": 17.98, "magnetic_order": "none", "formation_energy_with_spin_orbit_eV_per_atom": -0.441, "band_gap_with_spin_orbit_eV": 0.0, "states_at_fermi_level_with_spin_orbit_per_eV_per_atom": 0.35, "dimensions_of_bonding": 3, "is_polar": false, "nearest_neighbours_Å": {"Mg–Au": 2.69, "Mg–Ni": 2.75}, "neighbours": {"Mg1": "1 Ni at 2.75 Å, 4 Au at 2.77 Å and 6 Mg (3 at 3.13 and 3 at 3.15 Å)", "Mg2": "4 Au (1 at 2.69 and 3 at 2.70 Å), 3 Ni at 2.75 Å and 6 Mg (3 at 3.15 and 3 at 3.20 Å)", "Ni": "8 Mg at 2.75 Å and 6 Au at 3.12 Å", "Au": "8 Mg (1 at 2.69, 3 at 2.70 and 4 at 2.77 Å) and 3 Ni at 3.12 Å"}, "lowest_mixture_of_other_formulas": [{"formula": "Mg5Au3", "space_group": "I4/mcm", "share_of_atoms": 0.571, "formation_energy_eV_per_atom": -0.542, "structure_is_from": "Alexandria"}, {"formula": "MgNi2", "space_group": "P6_3/mmc", "share_of_atoms": 0.214, "formation_energy_eV_per_atom": -0.167, "structure_is_from": "the Materials Project"}, {"formula": "Mg2Au", "space_group": "Pnma", "share_of_atoms": 0.214, "formation_energy_eV_per_atom": -0.512}], "energy_above_that_mixture_meV_per_atom": 31}, "structure": {"cell": {"a": 4.473, "c": 21.796}, "sites": [["Mg", "6c", 0, 0, 0.1262], ["Mg", "6c", 0, 0, 0.3767], ["Ni", "3a", 0, 0, 0], ["Au", "6c", 0, 0, 0.2533]], "relaxed_in": "r²SCAN", "before_relaxation": {"source": "a calculated one from the Alexandria database", "space_group": "R-3m", "cell": {"a": 4.525, "c": 21.976}, "sites": [["Mg", "6c", 0, 0, 0.1259], ["Mg", "6c", 0, 0, 0.3768], ["Ni", "3a", 0, 0, 0], ["Au", "6c", 0, 0, 0.2527]]}}, "notes_on_the_results": {"notes": ["No lower state came from starting with parallel or opposed spins."]}, "run_times": {"relaxation_and_ground_state": ["The learned potential PET-OMat, first guess at the structure, which DFT may not use (7 atoms): 10 s on 4 vCPUs (AMD EPYC).", "Our DFT code, r²SCAN single point, 7 runs: from 6 s (7 atoms, 256 k-points, light settings) to 14 s (14 atoms, 128 k-points, spin-polarised, light settings) on 4 vCPUs (AMD EPYC), summing to 70 s.", "Our DFT code, r²SCAN single point, 2 runs (14 atoms, 128 k-points, spin-polarised, light settings): 11 to 13 s each on 16 vCPUs (AMD EPYC).", "Our DFT code, r²SCAN relaxation (7 atoms, 338 k-points, 5 steps): 16 s on 4 vCPUs (AMD EPYC).", "Our DFT code, r²SCAN single point with band energies (7 atoms, 392 k-points, bands at 180 k-points): 14 s on 4 vCPUs (AMD EPYC).", "Our DFT code, r²SCAN single point with density of states (7 atoms, 196 k-points, 1,568-point k-mesh for the density of states): 12 s on 4 vCPUs (AMD EPYC).", "Our DFT code, r²SCAN+SOC single point with density of states (7 atoms, 196 k-points, 1,568-point k-mesh for the density of states): 15 s on 16 vCPUs (AMD EPYC).", "Together these used 19 vCPU-minutes."]}}